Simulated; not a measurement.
{"formula": "Sn(SCN)2", "space_group": "P-1", "property": "large polarons", "method": {"name": "r²SCAN+rVV10, by Fröhlich's model and Feynman's solution of it, from the band masses, the Born charges and the vibrations at Γ, with the response to a field in r²SCAN", "program": "dft", "known_error": "In our tests on six simple semiconductors and halides, the electrons' coupling lay within 20% of the value that follows from measurements in five (listed by Devreese, arXiv:cond-mat/0004497) and was half of it in CuCl (whose measured phonon we took from memory), and holes, edges of d or f bands and compounds of Pb, Bi or Po weren't tested."}, "notes": ["Spin–orbit coupling is left out. Where an edge is made of the levels of Sn, other than s levels, it can change that carrier's mass severalfold, and the other values change with the mass.", "Masses are in electron masses, at the polar phonons' energy from each band edge, and α is the Fröhlich coupling. The model leaves out short-range forces, which can trap a carrier whatever its α.", "Here k is in the reciprocal vectors of the cell that is given.", "The remaining notes are on the crystal's structure and ground state.", "The gap in r²SCAN+rVV10 is typically 20 to 30% too narrow, by our tests."], "values": {"electron_frohlich_coupling": 4.53, "electron_polaron_binding_meV": 105, "electron_polaron_mass_m_e": 5.1, "hole_frohlich_coupling": 3.68, "hole_polaron_binding_meV": 85, "hole_polaron_mass_m_e": 2.6, "mean_longitudinal_polar_phonon_meV": 22}, "structure": {"cell": {"a": 4.824, "b": 5.678, "c": 10.234, "alpha": 100.25, "beta": 96.84, "gamma": 93.66}, "sites": [["Sn", "2i", 0.1782, 0.1993, 0.2446], ["C", "2i", 0.1845, 0.3991, 0.8719], ["C", "2i", 0.2027, 0.748, 0.4999], ["N", "2i", 0.0809, 0.7737, 0.5935], ["N", "2i", 0.1402, 0.5904, 0.8498], ["S", "2i", 0.2619, 0.1399, 0.9038], ["S", "2i", 0.3826, 0.7175, 0.3753]], "relaxed_in": "r²SCAN+rVV10", "starting_structure": "a measured one from the Crystallography Open Database"}, "ground_state": {"method": "r²SCAN+rVV10", "program": "dft", "energy_above_hull_meV_per_atom": 360, "magnetic_order": "none"}, "notes_on_the_results": {"notes": ["ε∞ is 4.59 and ε₀ is 14.8, and 1/ε∞ − 1/ε₀, as a mean over directions, is 0.139. The longitudinal polar modes that screen most lie between 10 and 34 meV. One mean stands for them only roughly.", "Electrons, at the zone-boundary point k = (0, 0.5, 0): the conductivity mass is 1.4, and α uses ⟨√m⟩² = 1.5. Summed over the polar modes, α is 4.53, and with a mean phonon of 22 meV the length √(ħ/2mω) is 10.7 Å. The polaron is bound by 105 meV, and its mass is 5.1. With the band's anisotropy, the coupling adds to the polaron's mass, to first order, as α = 5.35 would in a round band. By direction and band, the masses run from about 0.71 to 3.8 or more, so one mass stands for them only roughly.", "Holes, at a point near k = (0.43, 0.43, −0.38): the conductivity mass is 0.81, and α uses ⟨√m⟩² = 1.0. Summed over the polar modes, α is 3.68, and with a mean phonon of 22 meV the length √(ħ/2mω) is 12.9 Å. The polaron is bound by 85.2 meV, and its mass is 2.6. With the band's anisotropy, the coupling adds to the polaron's mass, to first order, as α = 5.25 would in a round band. By direction and band, the masses run from about 0.32 to 3.1 or more, so one mass stands for them only roughly. Another valley at a point near k = (0.01, 0.46, −0.15), 0.08 eV further from the gap, is left out.", "Each band within 0.12 eV of an edge is calculated out to 0.4 Å⁻¹ from it, and interpolated smoothly between the calculated directions. The conductivity mass is from the carriers' mean squared speed in those bands, by Boltzmann's weights. Their kT is set to two fifths of the phonons' energy, so that a parabolic band's current would be carried at that energy.", "For the coupling and the range of masses, a band is taken as a parabola in each direction, which understates α and the polaron's mass where it flattens further out. Where it doesn't reach the phonons' energy, the parabola is fitted where it comes nearest to that, and is rough. In the coupling, a split-off band counts by its Boltzmann factor at 300 K, or is left out if it's over 0.04 eV away and flat in some direction. A polaron's mass is the conductivity mass times the factor that Feynman's whole solution gives for the ellipsoid that best fits its band."]}, "run_times": {"this_property": ["r²SCAN+rVV10 finite-difference Γ-point phonons with their ground state (14 atoms, 60 k-points): 2.4 min on 16 vCPUs (AMD EPYC).", "r²SCAN DFPT permittivity and Born charges with their ground state (14 atoms, 60 k-points, further k-points of its own for the field's response): 19 s on 16 vCPUs (AMD EPYC).", "r²SCAN+rVV10 single point with band energies, 4 runs (14 atoms, 40 k-points): from 4 s (bands at 15 k-points) to 12 s (bands at 393 k-points) on 16 vCPUs (AMD EPYC), summing to 30 s.", "r²SCAN+rVV10 single point with band energies (14 atoms, 40 k-points, bands at 1 k-point): 8 s on 4 vCPUs (AMD EPYC).", "r²SCAN+rVV10 single point with band energies (14 atoms, 40 k-points, bands at 15 k-points): 8 s on 4 vCPUs (Intel Xeon).", "Together these used 53 vCPU-minutes."]}}